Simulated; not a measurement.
{"formula": "Ce5ON4", "space_group": "Immm", "property": "orbital make-up of the electronic states", "method": {"name": "r²SCAN, with Löwdin's projections of the states", "program": "our DFT code", "known_error": "In our tests on 61 crystals, our DFT code and VASP agreed within 0.05 eV on a centre and 1 point on a share nine times in ten, but another choice of orbitals often changes a share by 10 to 60% of itself, and typically moves a centre by 0.1 eV, or by 0.3 for an early metal's d and 0.7 for a metal's p."}, "notes": ["Our DFT code projects the states on free atoms' orbitals, made orthogonal by Löwdin's method, and our own script averages over energy, so counts and shares are approximate.", "A shell's centre is the mean energy of the middle 80% of its filled states, over all its element's atoms, and its marks are the means around their 10% and 90% points. Its count includes its share of the bonds, so a formally empty shell has one too.", "What a shell has below the lowest energy that is counted, as in the 2s bands of N, O and F, is left out, so its count can be short.", "Energies are from the Fermi level, and states are counted down to −12 eV. A shell may have gaps between its marks, so its centre is a mean and needn't be a level. Weight in a distant band can pull a mark far out, and the centre too.", "Densities of states are of both spins, and are converged to about 5%, except beside narrow peaks and in dips. Those at the Fermi level are averaged over about 0.1 eV, so beside a steep edge they take in its tail.", "The rest of the states lies in shells that aren't named, such as most elements' outer s, or in no orbital, as between the atoms. Most metals' empty p shells aren't projected on, so their neighbours' counts and shares take in part of that weight.", "The d shell of Ce is wide enough to take in part of the neighbours' states, so its weight in the filled states and at the Fermi level can be too high.", "These states are calculated without spin–orbit coupling, which would split Ce 4f.", "The remaining notes are on the crystal's structure and ground state.", "r²SCAN leaves the 4f electron of trivalent Ce at the Fermi level, which can make an insulator a metal. A partly filled 4f shell has several states in r²SCAN, and a calculation can end in one that is up to 0.1 eV per atom above the lowest.", "r²SCAN can give a metal moments that are too large, or that the real one lacks, and can choose the wrong order."], "caution": "The crystal's structure or ground state is in some doubt; see the notes after the results.", "structure": {"cell": {"a": 3.586, "b": 5.085, "c": 17.937}, "sites": [["Ce", "2a", 0, 0, 0], ["Ce", "4i", 0, 0, 0.2], ["Ce", "4i", 0, 0, 0.3981], ["O", "2d", 0.5, 0, 0.5], ["N", "4j", 0.5, 0, 0.0992], ["N", "4j", 0.5, 0, 0.3021]], "relaxed_in": "r²SCAN", "starting_structure": "a calculated one from the Alexandria database"}, "values": {"filled_shells": {"Ce 5d": {"electrons_per_atom": 1.6, "centre_eV": -2.76, "lower_mark_eV": -4.8, "upper_mark_eV": -0.4}, "Ce 4f": {"electrons_per_atom": 1.1, "centre_eV": -0.76, "lower_mark_eV": -3.1, "upper_mark_eV": -0.1}, "O 2p": {"electrons_per_atom": 4.7, "centre_eV": -5.11, "lower_mark_eV": -5.6, "upper_mark_eV": -4.0}, "N 2p": {"electrons_per_atom": 3.9, "centre_eV": -2.95, "lower_mark_eV": -3.9, "upper_mark_eV": -2.1}}, "states_at_the_fermi_level_per_eV_per_atom": 0.65, "mean_states_per_eV_per_atom_in_ranges_from_the_fermi_level": {"−1.5 to 0 eV": 0.4, "−0.3 to 0 eV": 1.11, "0 to 0.3 eV": 0.57, "0 to 1.5 eV": 3.0}, "shares_at_the_fermi_level_percent": {"Ce 4f": 77, "Ce 5d": 20, "N 2p": 2, "the rest": 1}, "states_at_the_fermi_level_per_eV_per_atom_of_its_element": {"Ce 5d": 0.26, "Ce 4f": 1.0, "O 2p": 0.016, "N 2p": 0.028}}, "ground_state": {"method": "r²SCAN", "program": "our DFT code", "energy_above_hull_meV_per_atom": 4, "magnetic_order": "antiferromagnetic", "kind_of_order_is_decided_in_this_method": false}, "notes_on_the_results": {"notes": ["Within 1.5 eV of the Fermi level the density of states, per eV and atom and averaged over about 0.1 eV, is highest (7.18) at +1.15 eV. Within 1.5 eV of the Fermi level it is lowest (0.021) at −1.40 eV.", "The remaining notes are on the crystal's structure and ground state.", "The magnetic order is undecided, since the lowest states are too close to rank with confidence."]}, "run_times": {"this_property": ["Our DFT code, r²SCAN single point with density of states (20 atoms, 210 k-points, 936-point k-mesh for the density of states, spin-polarised): 6.1 min on 16 vCPUs (Intel Xeon)."]}}